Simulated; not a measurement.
{"formula": "RbLaMo2O8", "space_group": "P4/nnc", "property": "elastic stiffness", "method": {"name": "r²SCAN, from the stresses under strains of about 1% with the atoms relaxed, at 0 K", "program": "our DFT code", "known_error": "In our tests of r²SCAN on semiconductors and insulators without moments, the bulk modulus was typically 6% from the measured one (167 crystals), and the shear modulus 4%, mostly too high (57)."}, "notes": ["The constants are the independent ones, in Voigt's notation, with x along a and y in the plane of a and b.", "The first three moduli are a polycrystal's, as Hill's means of Reuss's and Voigt's bounds, and they give the sound speeds and the Debye temperature. The hydrostatic bulk modulus is a single crystal's, in the limit of zero pressure. The minimum conductivity is Cahill's estimate of what vibrations alone would carry in the same solid fully disordered, at high temperature, and isn't the crystal's.", "An elastically stable crystal can still have unstable vibrations.", "The remaining notes are on the crystal's structure and ground state.", "In a wide-gap oxide of Ti, V, Nb, Ta, Mo or W, the gap in r²SCAN is typically 0 to 15% below the measured edge of absorption, by our tests."], "structure": {"origin_choice": 2, "cell": {"a": 6.376, "c": 9.695}, "sites": [["Rb", "2a", 0.25, 0.25, 0.25], ["La", "2b", 0.25, 0.25, 0.75], ["Mo", "4d", 0.25, 0.75, 0], ["O", "16k", 0.0597, 0.6346, 0.1091]], "relaxed_in": "r²SCAN", "starting_structure": "a calculated one from the Materials Project"}, "values": {"bulk_modulus_GPa": 44.4, "shear_modulus_GPa": 27.3, "young_modulus_GPa": 68.1, "poisson_ratio": 0.24, "elastically_stable": true, "elastic_constants_GPa": {"C11": 69.5, "C12": 18.3, "C13": 36.7, "C33": 90.0, "C44": 36.4, "C66": 23.3}, "density_g_per_cm3": 4.59, "hydrostatic_bulk_modulus_GPa": 43.0, "bulk_modulus_bounds_GPa": [43.0, 45.8], "shear_modulus_bounds_GPa": [26.3, 28.4], "universal_anisotropy_index": 0.46, "bulk_over_shear_modulus": 1.62, "young_moduli_along_x_y_z_GPa": [54.3, 54.3, 59.3], "linear_compressibilities_along_x_y_z_per_TPa": [10.2, 10.2, 2.76], "longitudinal_sound_speed_km_per_s": 4.2, "transverse_sound_speed_km_per_s": 2.44, "mean_sound_speed_km_per_s": 2.71, "debye_temperature_K": 317, "minimum_lattice_thermal_conductivity_W_per_m_K": 0.78}, "ground_state": {"method": "r²SCAN", "program": "our DFT code", "energy_above_hull_meV_per_atom": 0, "magnetic_order": "none"}, "notes_on_the_results": {"notes": ["The remaining notes are on the crystal's structure and ground state.", "An estimate puts this formula's other structure higher. It rests on a stored DFT result in VASP's r²SCAN, shifted by a fit to the scale of our DFT code's r²SCAN. Only the shift depends on a structure that a learned potential relaxed."]}, "run_times": {"this_property": ["Our DFT code, r²SCAN relaxation in a fixed cell for the elastic constants, 5 runs (24 atoms, 75 k-points): from 10 s (1 step) to 29 s (6 steps) on 16 vCPUs (AMD EPYC), summing to 1.8 min."]}}